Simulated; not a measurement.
{"formula": "PdTe", "space_group": "R-3m", "property": "band gap", "method": {"name": "HSE06, without phonons or spin–orbit coupling, but for the values that name the coupling", "program": "dft", "known_error": "In our tests HSE06 closed several narrow gaps, of up to 0.3 eV, and an optical one of 0.75 eV. A zero can also be false where the real crystal has a lower symmetry."}, "notes": ["The calculation keeps the crystal's symmetry, so it could miss a gap that needs orbitals or charges to order, or atoms to pair."], "values": {"band_gap_eV": 0.0, "band_gap_with_spin_orbit_eV": 0.0}, "measured": ["Measured on PdTe (P63/mmc): band gap 0 eV (a metal, no gap).", "Measured on PdTe (NiAs type, P63/mmc): band gap 0 eV (a metal, no gap)."], "structure": {"cell": {"a": 4.005, "c": 19.559}, "sites": [["Pd", "6c", 0, 0, 0.1314], ["Te", "6c", 0, 0, 0.4026]], "relaxed_in": "r²SCAN+rVV10", "starting_structure": "a calculated one from the Alexandria database"}, "ground_state": {"method": "r²SCAN+rVV10", "program": "dft", "energy_above_hull_meV_per_atom": 72, "band_gap_eV": 0.0, "band_gap_with_spin_orbit_eV": 0.0, "magnetic_order": "none"}, "notes_on_the_results": {"notes": ["When HSE06 is made self-consistent with spin–orbit coupling, there is still no gap.", "The remaining notes are on the crystal's structure and ground state.", "Another structure of this formula, a measured one (COD 1538227) in space group P6_3/mmc, lies 58 meV per atom below the crystal."]}, "run_times": {"this_property": ["HSE06 single point with band energies (4 atoms, 196 k-points, bands at 8 k-points): 18 s on 16 vCPUs (AMD EPYC).", "HSE06 single point (4 atoms, 196 k-points): 9 s on 16 vCPUs (AMD EPYC).", "r²SCAN+SOC single point with band energies (4 atoms, 320 k-points, with a search for the band edges over many further k-points): 7 s on 16 vCPUs (AMD EPYC).", "HSE06+SOC single point with band energies (4 atoms, 196 k-points, bands at 5 k-points): 2.3 min on 16 vCPUs (AMD EPYC).", "r²SCAN single point, 2 runs (4 atoms): 4 s (108 k-points) and 19 s (2,704 k-points) on 4 vCPUs (AMD EPYC).", "r²SCAN single point with band energies (4 atoms, 500 k-points, bands at 264 k-points): 12 s on 4 vCPUs (AMD EPYC).", "Together these used 48 vCPU-minutes."]}}